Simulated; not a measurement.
{"series": "Loss of NH2 from Si(NH2)Z3 as a radical, in the gas", "what_changes": "the ligand Z, which stays", "about": "These values are gathered from the members' own records, and the series may have further members that aren't given here. A pair of members is compared in the methods that have both. The methods disagree on it if two put it in opposite orders, each by more than any stated margin, and it's otherwise too close to tell if one is within that margin. Signs are counted likewise. A percentage is null where the mean size is within the margin. Agreement between methods doesn't show that they're right.", "quantities": [{"quantity": "the reaction's enthalpy at 298 K, in kJ/mol", "methods_and_checks": ["Single points, in Gaussian bases, on PBE0-D3(BJ) structures, with shared vibrational and spin–orbit terms. CCSD(T) is in a triple-zeta basis, with MP2's correction to quadruple zeta. A member may never have been made. The check that follows covers only the members that are marked as within it. On 36 measured main-group bond enthalpies (nearly all to H, halogens or alkyls, and none of them to Ga or In), ωB97M-V is off by a mean of 10 kJ/mol (3.1%), and passes the marks that were set beforehand."], "members": [{"member": "SiH3(NH2) (Z = H)", "ωB97M-V": 433.3, "PBE0-D3(BJ)": 411.3, "r²SCAN-D4": 399.6, "ωB97M(2)": 433.6, "CCSD(T)": 424.5}, {"member": "SiMe3(NH2) (Z = Me)", "ωB97M-V": 461.5, "PBE0-D3(BJ)": 434.2, "r²SCAN-D4": 425.0, "ωB97M(2)": 459.8, "CCSD(T)": 451.4}, {"member": "SiF3(NH2) (Z = F)", "ωB97M-V": 503.7, "PBE0-D3(BJ)": 479.4, "r²SCAN-D4": 469.4, "ωB97M(2)": 499.6, "CCSD(T)": 497.8}, {"member": "SiCl3(NH2) (Z = Cl)", "ωB97M-V": 464.3, "PBE0-D3(BJ)": 439.2, "r²SCAN-D4": 427.8, "ωB97M(2)": 465.3, "CCSD(T)": 457.7}, {"member": "Si(NH2)4 (Z = NH2, amido)", "ωB97M-V": 482.8, "PBE0-D3(BJ)": 455.4, "r²SCAN-D4": 445.2, "ωB97M(2)": 482.9, "CCSD(T)": 476.3}, {"member": "Si(NH2)(NMe2)3 (Z = NMe2, dimethylamido)", "ωB97M-V": 473.5, "PBE0-D3(BJ)": 444.7, "r²SCAN-D4": 431.3, "ωB97M(2)": 469.7, "CCSD(T)": 462.6}, {"member": "Si(NH2)(OMe)3 (Z = OMe, methoxo)", "ωB97M-V": 490.8, "PBE0-D3(BJ)": 463.7, "r²SCAN-D4": 451.8, "ωB97M(2)": 486.8, "CCSD(T)": 482.2}], "agreement": {"margin": 4.0, "all methods": {"on_each_member's_sign": {"agree": 7, "disagree": 0}, "on_each_pair's_order": {"agree": 18, "disagree": 0, "too_close_to_tell": 3}}, "PBE0-D3(BJ) against ωB97M-V": {"on_each_member's_sign": {"agree": 7, "disagree": 0}, "on_each_pair's_order": {"agree": 20, "disagree": 0, "too_close_to_tell": 1}, "mean_difference": -26.0, "mean_absolute_difference_as_percent_of_the_mean_size": 5.5, "mean_absolute_difference_in_changes_between_members_as_percent_of_their_mean_size": 10.0}, "r²SCAN-D4 against ωB97M-V": {"on_each_member's_sign": {"agree": 7, "disagree": 0}, "on_each_pair's_order": {"agree": 19, "disagree": 0, "too_close_to_tell": 2}, "mean_difference": -37.1, "mean_absolute_difference_as_percent_of_the_mean_size": 7.8, "mean_absolute_difference_in_changes_between_members_as_percent_of_their_mean_size": 12.5}, "ωB97M(2) against ωB97M-V": {"on_each_member's_sign": {"agree": 7, "disagree": 0}, "on_each_pair's_order": {"agree": 19, "disagree": 0, "too_close_to_tell": 2}, "mean_difference": -1.74, "mean_absolute_difference_as_percent_of_the_mean_size": 0.5, "mean_absolute_difference_in_changes_between_members_as_percent_of_their_mean_size": 9.6}, "CCSD(T) against ωB97M-V": {"on_each_member's_sign": {"agree": 7, "disagree": 0}, "on_each_pair's_order": {"agree": 20, "disagree": 0, "too_close_to_tell": 1}, "mean_difference": -8.2, "mean_absolute_difference_as_percent_of_the_mean_size": 1.7, "mean_absolute_difference_in_changes_between_members_as_percent_of_their_mean_size": 8.5}}}, {"quantity": "the length of the bond that breaks, in Å", "methods_and_checks": ["Relaxed in PBE0-D3(BJ), in the DFT code. On 33 measured gas-phase bond lengths, PBE0-D3(BJ) is off by a mean of 0.009 Å (0.5%), and passes the marks that were set beforehand."], "members": [{"member": "SiH3(NH2) (Z = H)", "PBE0-D3(BJ)": 1.721}, {"member": "SiMe3(NH2) (Z = Me)", "PBE0-D3(BJ)": 1.732}, {"member": "SiF3(NH2) (Z = F)", "PBE0-D3(BJ)": 1.672}, {"member": "SiCl3(NH2) (Z = Cl)", "PBE0-D3(BJ)": 1.683}, {"member": "Si(NH2)4 (Z = NH2, amido)", "PBE0-D3(BJ)": 1.718}, {"member": "Si(NH2)(NMe2)3 (Z = NMe2, dimethylamido)", "PBE0-D3(BJ)": 1.719}, {"member": "Si(NH2)(OMe)3 (Z = OMe, methoxo)", "PBE0-D3(BJ)": 1.697}]}]}